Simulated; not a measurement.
{"material": "amorphous Zr₆₂Ti₃₈ oxide", "nominal_atomic_percent": {"O": 66.67, "Ti": 12.67, "Zr": 20.67}, "how_its_cells_were_made": "The learned potential PET-MAD-S 1.6 cooled 6 melts of about 102 atoms (starting temperature 3600 to 4300 K) at 78 to 94 K/ps, with its pressure corrected to DFT's, to 45% of their starting temperature, and then to 300 K in a few ps. VASP, in r²SCAN+rVV10 without spin, then relaxed each glass's atoms and volume at 0 K. Springs kept the hot anions from pairing. So fast a quench leaves more disorder than a real glass has, and the composition may really crystallise or unmix.", "cell": "Number 5 of 6. One cell's values scatter about the glass's.", "atoms_in_the_cell": {"O": 66, "Ti": 12, "Zr": 21}, "structure": {"method": "A learned potential's quench, last relaxed in r²SCAN+rVV10 by our DFT code.", "cubic_cell_side_angstrom": 10.559, "positions_angstrom": {"O": [[6.05, 10.26, 2.47], [9.46, 9.17, 5.08], [5.63, 0.06, 7.22], [6.47, 6.8, 6.13], [9.82, 9.81, 9.99], [1.58, 7.87, 2.53], [8.96, 6.59, 6.68], [0.58, 1.7, 0.19], [2.7, 8.74, 8.71], [5.85, 6.17, 9.32], [0.27, 8.86, 7.69], [2.78, 7.05, 0.41], [8.65, 6.14, 9.35], [6.92, 4.83, 7.63], [9.58, 6.78, 1.61], [9.42, 3.15, 9.49], [1.35, 7.17, 5.08], [9.8, 1.46, 5.75], [7.85, 8.93, 1.36], [3.64, 1.74, 3.01], [10.52, 4.73, 2.4], [8.55, 1.4, 0.53], [5.53, 8.27, 7.97], [3.56, 4.93, 9.47], [9.34, 6.87, 4.13], [2.14, 10.25, 2.98], [8.25, 4.17, 1.5], [6.89, 6.21, 2.05], [1.7, 3.55, 8.34], [4.47, 4.13, 7.15], [2.28, 5.58, 3.06], [3.6, 8.46, 5.56], [0.32, 1.02, 8.03], [9.4, 2.09, 2.9], [9.93, 10.0, 2.54], [6.31, 0.07, 10.02], [6.85, 2.84, 6.06], [7.66, 8.33, 9.1], [1.96, 3.29, 1.59], [0.71, 4.79, 10.41], [4.83, 0.3, 4.94], [1.94, 4.4, 5.77], [1.33, 9.93, 5.54], [4.04, 0.2, 0.96], [3.43, 6.61, 7.46], [0.43, 7.52, 10.2], [1.74, 9.91, 0.43], [4.66, 3.07, 4.85], [4.2, 5.67, 4.77], [7.68, 9.12, 6.66], [10.07, 3.94, 6.86], [6.16, 2.26, 1.91], [7.02, 4.39, 3.84], [7.32, 1.15, 4.01], [9.41, 4.41, 4.46], [5.5, 2.37, 8.64], [5.0, 8.25, 0.5], [4.23, 7.95, 3.02], [8.33, 0.52, 8.24], [6.73, 8.38, 4.25], [5.92, 3.82, 0.03], [2.97, 1.54, 6.65], [1.63, 2.24, 4.54], [3.34, 2.21, 10.29], [4.56, 4.37, 2.35], [0.98, 6.08, 7.55]], "Ti": [[7.11, 6.78, 8.03], [8.2, 7.78, 5.32], [6.82, 9.9, 8.5], [5.54, 1.15, 3.33], [0.94, 9.13, 9.55], [8.79, 5.42, 2.79], [3.11, 6.9, 4.08], [2.69, 4.94, 7.38], [2.34, 3.72, 10.15], [5.58, 4.3, 8.81], [6.23, 4.32, 1.85], [9.63, 1.27, 9.51]], "Zr": [[0.49, 9.05, 3.77], [9.61, 10.26, 6.81], [8.47, 2.65, 4.78], [10.47, 5.67, 5.62], [3.07, 3.74, 3.67], [1.99, 8.1, 6.88], [6.22, 8.09, 2.19], [2.78, 0.59, 4.73], [2.3, 1.2, 1.35], [3.21, 8.83, 1.43], [5.95, 4.72, 5.57], [5.0, 1.93, 6.67], [1.02, 6.23, 1.41], [8.23, 0.38, 2.2], [10.05, 4.9, 8.7], [4.11, 7.23, 9.41], [8.98, 7.93, 0.0], [5.34, 1.67, 0.07], [5.53, 8.93, 5.96], [9.99, 3.1, 1.25], [0.98, 2.43, 6.58]]}}, "density": {"method": "The volume that VASP's r²SCAN+rVV10 gave after the learned potential's quench.", "known_error": "It was 4% from the measured density (root mean square) in 45 oxide glasses and dense films.", "g_per_cm3": 5.0}, "thermal_conductivity": {"method": "Calculated by the harmonic theory of Allen and Feldman, in r²SCAN+rVV10 without spin, by our plane-wave PAW DFT code. That relaxed the cell's atoms again at its volume, to 0.003 eV/Å, and found its force constants by perturbation theory, at 500 eV and Γ. They were interpolated to 4×4×4 wavevectors, with the long-ranged forces of the Born charges. A mode's diffusivity sums its couplings to the others by the heat flux, and we gave that sum's delta function a Gaussian's standard deviation of 1.2 meV, which is four spacings of the lower half of the modes. The modes have Bose–Einstein statistics, and the structure is frozen at every temperature. Anharmonicity, the long free paths of sound waves, any electrons' heat and a film's interfaces are left out.", "known_error": "It usually reads low, and it failed its check on films. For about 55 bulk oxide glasses at room temperature, it gave a median 0.8 of the measured value, and 0.65 to 1.1 for eight in ten. About a quarter of those were measured as diffusivities, which we multiplied by our own heat capacities. For 19 oxide and nitride films the median was 0.8 too, but that range was 0.5 to 1.6, and it predicted the changes between one laboratory's films no better than assuming none. In–Zn and In–Ga–Zn oxides read 0.45 to 0.75, and no oxide of Hf or Zr could be checked. Other temperatures are nearly unchecked, and the cold values can be much lower still, as Si₃N₄'s was at 100 K.", "at_300_k_w_per_m_k": 1.09, "along_x_y_and_z_at_300_k_w_per_m_k": [1.05, 1.12, 1.11], "by_temperature_w_per_m_k": {"100 K": 0.499, "150 K": 0.728, "200 K": 0.894, "250 K": 1.01, "300 K": 1.09, "400 K": 1.19, "500 K": 1.25, "600 K": 1.28}}, "dielectric_response": {"method": "Perturbation theory in r²SCAN+rVV10 by our DFT code, on a shifted 2×2×2 mesh, with the ions' part from the harmonic modes at Γ. One soft mode can dominate that part in a cell.", "known_error": "These weren't themselves checked against measurements. In 356 oxide cells both constants were a median 2% above those of a method in VASP, whose static constant erred by about 25% against measured oxides. That one was 1.6 to 1.8 times too high for five of nine films with much La or Zr, and only 0.4 to 0.6 of the four highest measured constants, those of Nb₂O₅, SrTa₂O₆, LaLuO₃ and a bismuth borate.", "electronic_dielectric_constant": 5.08, "static_dielectric_constant": 26.1, "mean_born_charges_e": {"O": -2.62, "Ti": 5.07, "Zr": 5.34}}, "run_times": ["r²SCAN+rVV10 relaxation, perturbation theory with a field and Allen–Feldman sums in our DFT code (99 atoms): 499 s on 16 vCPUs (AMD EPYC)."]}